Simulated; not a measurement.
{"formula": "YPd4AuAl2", "space_group": "I4/mmm", "property": "optical response and colour of a metal", "method": {"name": "r²SCAN", "program": "dft", "known_error": "In our tests on 21 metals, its reflectance near 633 nm missed the measured one by 4 percentage points in the median, but by 19 to 28 in copper, TiN and AuAl₂, and in an earlier test by 38 in VN."}, "notes": ["The spectrum is that of independent particles, without local fields or spin–orbit coupling. The free electrons' damping isn't calculated, but taken as 0.1 eV. The transitions between bands are smeared by 0.1 eV, and their lifetimes, which would smooth peaks and dips, are left out.", "A reflectance is a flat surface's at normal incidence, and the colour is that of its mirror reflection in daylight. They and ε are means over polarisations. The film is free-standing and has that mean ε, and the sunlight is AM1.5G. The sphere is far smaller than the wavelength, and a value for a range is a mean over photon energy.", "The lowest plasmon is taken as the first energy at which ε₁ rises through zero with an ε₂ under 2, or under 5 if that zero is sharp. The strongest peak of energy loss can lie far higher. Over 8 eV ε₁ often grazes zero, so the plasmon can be many eV wide, and another zero could have counted. Its energy hasn't been tested against measurement."], "values": {"unscreened_plasma_energy_of_free_electrons_eV": 4.1, "least_unscreened_plasma_energy_over_polarisations_eV": 2.84, "polarisation_of_plasmon_and_onset": "across c", "lowest_plasmon_eV": 12.23, "interband_onset_eV": null, "reflectance_percent": {"450 nm": 52, "550 nm": 52, "633 nm": 49, "650 nm": 50}, "permittivity_at_633_nm": {"ε1": 1.4, "ε2": 17}, "interband_ε2": {"0.5 eV": 39, "0.75 eV": 34, "1 eV": 28, "1.25 eV": 27, "1.5 eV": 30, "2 eV": 17, "3 eV": 14, "5 eV": 6.5}, "colour_CIELAB": {"L*": 77, "a*": -2, "b*": -1, "C*": 2}, "sunlight_absorbed_by_an_opaque_piece_percent": 43, "daylight_through_a_10_nm_film_percent": 24, "width_of_hyperbolic_range_eV": 0.0, "absorption_of_a_small_sphere_in_water_um2_per_um3": {"400 to 700 nm": 15, "700 to 1350 nm": 5.9}, "mean_interband_ε2_from_800_to_2500_nm": 31}, "structure": {"cell": {"a": 4.205, "c": 14.531}, "sites": [["Y", "2a", 0, 0, 0], ["Pd", "8g", 0, 0.5, 0.1452], ["Au", "2b", 0, 0, 0.5], ["Al", "4e", 0, 0, 0.2526]], "relaxed_in": "r²SCAN", "starting_structure": "a calculated one, made by putting other elements into a structure from the Materials Project or the Crystallography Open Database and relaxing it with the learned potential PET-OMat"}, "ground_state": {"method": "r²SCAN", "program": "dft", "energy_above_hull_meV_per_atom": 0, "magnetic_order": "none"}, "notes_on_the_results": {"notes": ["The free electrons' plasma energy is 4.10 eV (4.6 across c and 2.8 along c). The plasmon is given for light polarised across c, where the crystal conducts best. That polarisation's ε₁ first rises through zero at 1.23 eV, but with an ε₂ of 18 that is too damped to count as a plasmon. The lowest zero that is sharp, or has little loss, is the plasmon at 12.23 eV.", "For light polarised across c, the ε₂ of the transitions between bands is already over 1 at 0.3 eV, the lowest energy that is looked at, so no onset is given. A clear window, in which it stays under 1 just above the plasmon, is looked for only where the plasmon lies under 5 eV.", "At 633 nm, by axis, ε is 3.1 + 14i across c and −2.0 + 24i along c. Depending on the polarisation, it reflects 44% across c and 58% along c, a contrast of 14 points.", "The absorption of a small sphere of it in water has no strong, clear peak between 0.5 and 5 eV, but rises to 71 μm² per μm³ by 5 eV. The sphere's plasmon needs ε₁ near −3.5 and a small ε₂.", "From 1.82 eV to 2.80 eV, ε₁ is negative for one polarisation and positive for another, and that is the widest of several such stretches. But to count as hyperbolic it has to be larger in size than ε₂ in both, and no such range is 0.05 eV wide. Within that stretch it comes nearest at 2.20 eV, where ε is 3.7 + 17i across c and −5.3 + 24i along c."]}, "run_times": {"this_property": ["r²SCAN single point with independent-particle optics (8 atoms, 512 k-points, 64 empty bands, k·p interpolation between the k-points): 12 min on 4 vCPUs (AMD EPYC)."]}}